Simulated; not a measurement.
{"formula": "Hf2(AsO4)2(SO4)", "space_group": "Cc", "property": "spin–orbit splittings at the band edges", "method": {"name": "r²SCAN with spin–orbit coupling", "program": "dft", "known_error": "In our tests on 11 semiconductors with no atom heavier than tellurium, r²SCAN's split-off energies were typically 5% under the measured ones (in Carrier and Wei, arXiv:cond-mat/0403409), while its gaps are usually too narrow, and its spin splittings have had only one test against measurement (Sakano et al., arXiv:1205.3005)."}, "notes": ["The bands, and so the gap, were made self-consistent with spin–orbit coupling, with no atom moved.", "The remaining notes are on the crystal's structure and ground state.", "The gap in r²SCAN is typically 20 to 30% too narrow, by our tests."], "values": {"r²SCAN_gap_without_the_coupling_eV": 5.63, "r²SCAN_gap_with_the_coupling_eV": 5.63, "valence_top_at": "Γ", "conduction_bottom_at": "Γ", "valence_spin_splitting_meV": 0, "valence_spin_splitting_coefficient_α_eV_Å": "under 0.05", "conduction_spin_splitting_meV": 0, "conduction_spin_splitting_coefficient_α_eV_Å": "under 0.05"}, "structure": {"cell": {"a": 15.705, "b": 9.029, "c": 9.437, "beta": 124.31}, "sites": [["Hf", "4a", 0, 0.2501, 0], ["Hf", "4a", 0.2172, 0.2498, 0.6451], ["As", "4a", 0.1126, 0.037, 0.8248], ["As", "4a", 0.4696, 0.1077, 0.8232], ["S", "4a", 0.248, 0.3883, 0.3173], ["O", "4a", 0.039, 0.0668, 0.1501], ["O", "4a", 0.0359, 0.1429, 0.8518], ["O", "4a", 0.0721, 0.3274, 0.5059], ["O", "4a", 0.1608, 0.3192, 0.1597], ["O", "4a", 0.1929, 0.1435, 0.8051], ["O", "4a", 0.1862, 0.072, 0.4962], ["O", "4a", 0.2365, 0.3737, 0.4604], ["O", "4a", 0.2557, 0.4541, 0.7874], ["O", "4a", 0.3435, 0.3135, 0.3593], ["O", "4a", 0.369, 0.2072, 0.7838], ["O", "4a", 0.4558, 0.0724, 0.3436], ["O", "4a", 0.4836, 0.1273, 0.6616]], "relaxed_in": "r²SCAN", "starting_structure": "a guess, made by putting other elements into another crystal's structure, and relaxing or resizing it with learned potentials"}, "ground_state": {"method": "r²SCAN", "program": "dft", "energy_above_hull_meV_per_atom": 0, "magnetic_order": "none"}, "notes_on_the_results": {"notes": ["Without the coupling, neither edge is a threefold level that lies clear of the other bands, so no split-off energy is given.", "Spins at the valence edge: the band's two branches lie within 1 meV of each other. Near Γ they have no splitting that is linear in k, or one with a coefficient under 0.05 eV Å. The fit gives about 0.019, which is too small to be resolved here.", "Spins at the conduction edge: the band's two branches lie within 1 meV of each other. Near Γ they have no splitting that is linear in k, or one with a coefficient under 0.05 eV Å. The fit gives about 0.033, which is too small to be resolved here."]}, "run_times": {"this_property": ["r²SCAN+SOC single point with band energies (34 atoms, 16 k-points, with a search for the band edges over many further k-points): 3.1 min on 16 vCPUs (AMD EPYC)."]}}